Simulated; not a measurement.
{"formula": "Ca3PtO6", "space_group": "R-3", "property": "relaxed structure and formation energy", "method": {"name": "r²SCAN", "program": "our DFT code", "known_error": "On oxides and halides in our tests, it missed measured formation enthalpies by 0.07 eV per atom and volumes by 1% on average. Its competing phases and elements may have used one too. Put on one zero, their energies agreed within 0.13 meV per atom in nine of ten, but about one magnetic run in fifty ended in another state."}, "notes": ["A learned potential took the relaxation's first steps, and DFT finished it. No distortion of lower symmetry was looked for, except any that an order of spins or orbitals brings, so the crystal may be unstable against one.", "The values with spin–orbit coupling rest on a further run, with no atom moved and the spins started along c. All the others leave it out. In our tests on six compounds, our DFT code and VASP differed by 0.01 eV per atom on average in the coupling's effect on the formation energy.", "The hull is built from a list of measured and predicted phases of these elements, in the same method. Most of those were relaxed by a learned potential and then loosely by DFT, which in a few left the potential's cell as it was.", "In our tests the cohesive energies of 22 transition metals missed by 0.4 eV per atom on average, and a compound carries its elements' errors in proportion.", "The states at the Fermi level are averaged over about 0.1 eV.", "A label such as Pt1 counts that element's sites, in the structure's order.", "The formation energy is relative to fcc Ca, fcc Pt and O₂ molecules.", "Our list of phases has no other structure of this formula, so none was compared.", "Without a U, r²SCAN can turn an insulating oxide or halide with moments into a metal.", "The magnetic orders were compared without spin–orbit coupling, which is strong on Pt, and can change which is lowest.", "r²SCAN can give a metal moments that are too large, or that the real one lacks, and can choose the wrong order."], "caution": "Some of these results are doubtful; see the notes after them.", "values": {"formation_energy_eV_per_atom": -2.149, "energy_above_hull_meV_per_atom": 63, "cohesive_energy_eV_per_atom": 5.05, "band_gap_eV": 0.0, "states_at_fermi_level_per_eV_per_atom": 0.56, "unenhanced_sommerfeld_coefficient_mJ_per_K2_per_mol_of_atoms": 1.32, "density_g_per_cm3": 4.93, "volume_Å3_per_atom": 13.87, "magnetic_order": "ferromagnetic", "kind_of_order_is_decided_in_this_method": true, "net_moment_μB_per_formula_unit": 2.0, "formation_energy_with_spin_orbit_eV_per_atom": -2.174, "band_gap_with_spin_orbit_eV": 0.0, "states_at_fermi_level_with_spin_orbit_per_eV_per_atom": 0.3, "dimensions_of_bonding": 3, "is_polar": false, "nearest_neighbours_Å": {"Pt–O": 1.96, "Ca–O": 2.29}, "neighbours": {"Ca": "6 O at 2.29 to 2.42 Å", "Pt1": "6 O at 1.96 Å [PtO₆ octahedron]", "Pt2": "6 O at 1.96 Å [PtO₆ octahedron, angles 87 to 93°]", "O1": "1 Pt at 1.96 Å and 3 Ca (1 at 2.30, 1 at 2.37 and 1 at 2.42 Å)", "O2": "1 Pt at 1.96 Å and 3 Ca (1 at 2.29, 1 at 2.33 and 1 at 2.34 Å)"}, "shortest_distances_of_other_pairs_Å": {"Ca–Pt": 3.23, "Ca–Ca": 3.44}, "lowest_mixture_of_other_formulas": [{"formula": "Ca5Pt3O12", "space_group": "P-62m", "share_of_atoms": 0.667, "formation_energy_eV_per_atom": -2.027, "structure_is_from": "our own calculations"}, {"formula": "CaO2", "space_group": "C2/c", "share_of_atoms": 0.2, "formation_energy_eV_per_atom": -2.161, "structure_is_from": "OQMD"}, {"formula": "CaO", "space_group": "Fm-3m", "share_of_atoms": 0.133, "formation_energy_eV_per_atom": -3.219, "structure_is_from": "the Materials Project"}], "energy_above_that_mixture_meV_per_atom": 63}, "structure": {"cell": {"a": 9.389, "c": 10.899}, "sites": [["Ca", "18f", 0.0419, 0.2692, 0.2023], ["Pt", "3a", 0, 0, 0], ["Pt", "3b", 0, 0, 0.5], ["O", "18f", 0.0268, 0.1872, 0.4028], ["O", "18f", 0.0273, 0.1806, 0.8945]], "relaxed_in": "r²SCAN", "before_relaxation": {"source": "a calculated one from the Open Quantum Materials Database", "space_group": "R-3", "cell": {"a": 9.387, "c": 10.896}, "sites": [["Ca", "18f", 0.0424, 0.269, 0.2023], ["Pt", "3a", 0, 0, 0], ["Pt", "3b", 0, 0, 0.5], ["O", "18f", 0.026, 0.1894, 0.402], ["O", "18f", 0.0277, 0.1824, 0.8932]]}}, "notes_on_the_results": {"notes": ["Through its 6 O, Ca shares edges with 4 Ca and 2 Pt, and corners with 4 Ca (Ca–O–Ca 113 to 122°) and 2 Pt. Through its 6 O, each Pt shares edges with 6 Ca, and corners with 6 Ca.", "The relaxed crystal is itself among the listed phases, one from OQMD.", "Spin–orbit coupling's change in the states at the Fermi level is so large that it may come from a sharp peak in the density of states, and is then unreliable.", "By the formula's charges, its Pt has four 5d electrons, and in an octahedron spin–orbit coupling usually leaves such an ion with no moment (J = 0). So the real crystal may well have no moments on Pt, and no order of them. In our tests K₂OsBr₆ and Ba₂YIrO₆ kept their moments even with the coupling, though both are really non-magnetic (Warzanowski et al., doi:10.1103/PhysRevB.108.125120, 2023; and Hammerath et al., arXiv:1707.06027, 2017).", "Spin–orbit coupling takes its largest spin moment from 0.63 to 0.43 μB."]}, "run_times": {"relaxation_and_ground_state": ["The learned potential PET-MAD, first guess at the structure, which DFT may not use (20 atoms): 10 s on 4 vCPUs (AMD EPYC).", "Our DFT code, r²SCAN single point, 5 runs: from 11 s (20 atoms, 81 k-points, spin-polarised, light settings) to 7.2 min (40 atoms, 64 k-points, spin-polarised, light settings) on 4 vCPUs, summing to 8.2 min.", "Our DFT code, r²SCAN single point, 14 runs (spin-polarised): from 9 s (20 atoms, 108 k-points, light settings) to 7.5 min (80 atoms, 128 k-points) on 16 vCPUs, summing to 20 min.", "Our DFT code, r²SCAN relaxation, 4 runs (spin-polarised): from 21 s (20 atoms, 128 k-points, 5 steps) to 4.5 min (80 atoms, 32 k-points, 5 steps) on 16 vCPUs, summing to 11 min.", "Our DFT code, r²SCAN single point with band energies, 2 runs (20 atoms, 8×8×8 k-mesh, spin-polarised): 38 s (bands at 32 k-points) and 52 s (bands at 148 k-points) on 16 vCPUs (AMD EPYC).", "Our DFT code, r²SCAN single point with density of states (20 atoms, 81 k-points, 648-point k-mesh for the density of states, spin-polarised): 43 s on 4 vCPUs (AMD EPYC 9R45).", "Our DFT code, r²SCAN+SOC single point with density of states (20 atoms, 81 k-points, 648-point k-mesh for the density of states): 15 s on one H100 GPU.", "Together these used 9.3 vCPU-hours and 15 s of an H100."]}}